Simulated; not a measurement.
{"formula": "NaClO3", "space_group": "P2_13", "property": "a first look at the mean thermal expansion and, from orthorhombic up, each axis's", "method": {"name": "quasi-harmonic phonons in a learned potential, starting from the crystal as relaxed in r²SCAN", "program": "the learned potential PET-OMAD", "settings": {"potential": "PET-OMAD"}, "run_in": "PET-OMAD", "by_quantity": ["bulk modulus: PET-OMAD, Reuss's bound at 300 K, on a structure that the potential relaxed and DFT didn't", "Grüneisen parameter, linear thermal expansion: PET-OMAD, quasi-harmonic to first order, on a structure that the potential relaxed and DFT didn't, at 300 K", "heat capacity: PET-OMAD, quasi-harmonic to first order, at constant pressure, on a structure that the potential relaxed and DFT didn't, at 300 K"], "in_general": "The potential, not DFT, relaxes the crystal, whose phonons are calculated with it pulled and pushed. Grüneisen's relation gives the expansion, at the volume of 0 K. A potential's phonons can change erratically with strain. Which axis expands most is often wrong. The potential gives the forces and stresses. Our own scripts relax the crystal and take its compliance and force constants by finite differences, phonopy interpolates those, and the scripts sum over the modes.", "caveats": ["This first-order formula was chosen here over the full quasi-harmonic one because it matched measured expansions better, and this crystal may have been among those compared."]}, "structure": {"cell": {"a": 6.539}, "sites": [["Na", "4a", 0.0692, 0.0692, 0.0692], ["Cl", "4a", 0.4152, 0.4152, 0.4152], ["O", "12b", 0.0007, 0.1993, 0.4063]], "relaxed_in": "r²SCAN", "starting_structure": "a measured one from the Crystallography Open Database"}, "values": {"mean_linear_thermal_expansion_at_300_K_by_a_learned_potential_in_10⁻⁶/K": 45.0, "mean_linear_thermal_expansion_from_300_to_1000_K_by_a_learned_potential_in_10⁻⁶/K": null, "mean_Grüneisen_parameter_at_300_K_by_a_learned_potential": 1.47, "thermal_pressure_coefficient_at_300_K_by_a_learned_potential_in_MPa/K": 3.16, "Reuss_bulk_modulus_at_300_K_by_a_learned_potential_in_GPa": "19.9 (and 25.3 at 0 K without vibrations)", "heat_capacity_at_constant_pressure_at_300_K_by_a_learned_potential_in_J/(K·mol_of_atoms)": 19.9, "thermal_expansion_along_a_at_300_K_by_a_learned_potential_in_10⁻⁶/K": 45.0, "thermal_expansion_along_b_at_300_K_by_a_learned_potential_in_10⁻⁶/K": 45.0, "thermal_expansion_along_c_at_300_K_by_a_learned_potential_in_10⁻⁶/K": 45.0}, "notes_on_the_results": {"notes": ["Thermal expansion, quasi-harmonic to first order, in the learned potential PET-OMAD, which learned PBEsol. The potential itself relaxed the crystal, to 14.31 Å³ per atom, and every value here is for that structure, which DFT didn't relax. The phonons are on a dense mesh, with the crystal pulled and pushed a little. It leaves out electrons, spins, defects, melting and other changes of phase, and any anharmonicity beyond the modes' shift with strain.", "At 300 K the mean linear coefficient is 45.0 × 10⁻⁶/K. The mean coefficient is 32.6 at 100 K, 42.3 at 200 K and 46.1 at 400 K. By 500 K its mean length has changed by over 1.7%, beyond which this first-order theory isn't trusted. At face value, and if the crystal stays solid, it gives an average of 46.9 from 300 to 1000 K, which isn't counted as a result. The modes and the stiffness are kept as at 0 K, so a real crystal's coefficient usually rises further when hot.", "At 300 K the coefficient is the mean Grüneisen parameter, 1.47, times the heat capacity, 2.15 J/(K cm³), over three times the bulk modulus, 23.4 GPa by Reuss's bound, all at the volume that zero-point motion gives at 0 K. The first two multiply to the thermal pressure coefficient, by which the pressure rises at fixed volume: 3.16 MPa/K.", "The lowest third of the modes, at 91 cm⁻¹ on average and with 59% of their kinetic energy on O, have a Grüneisen parameter of 1.42, and add 18.9 × 10⁻⁶/K to the mean coefficient. For the middle third (227 cm⁻¹, 50% on O) those are 2.09 and 25.3, and for the highest (770 cm⁻¹, 71% on O) 0.14 and 0.7.", "Zero-point motion changes the static crystal's volume by +1.65%, and warming to 300 K by a further +2.98%. That takes the bulk modulus from the static crystal's 25.3 GPa to 19.9. The heat capacity at 300 K is 18.8 J/(K·mol of atoms) at constant volume, and 19.9 at constant pressure."]}, "run_times": {"this_calculation": ["The learned potential PET-OMAD, relaxation (20 atoms): 14 s on 4 vCPUs (Intel Xeon).", "The learned potential PET-OMAD, relaxation, and quasi-harmonic phonons in supercells (20-atom unit cell): 98 s on 4 vCPUs (Intel Xeon).", "Together these used 7.5 vCPU-minutes."]}}